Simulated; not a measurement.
{"formula": "Ni2HfSnO6", "space_group": "R3", "property": "effective masses", "method": {"name": "r²SCAN+U without spin–orbit coupling or phonons, as the bare bands' conductivity masses, averaged over each edge's carriers at 300 K", "program": "The DFT code and BoltzTraP2 26.3.1"}, "notes": ["A carrier's mass is the harmonic mean over directions.", "The distance to the next band is the least at one k-point, among the states within 0.1 eV of the edge.", "A density-of-states mass is that of one band with both spins which would hold as many carriers.", "The moments are held in their order, which a real crystal may have lost at 300 K. Another order, even of nearly the same energy, can halve or double a heavy mass.", "These masses can depend strongly on the U, and with the same U two codes differed by a quarter in one of our tests. Real carriers in such a crystal may hop as small polarons, which are left out.", "Coordinates of k are in the reciprocal axes of the conventional cell.", "The remaining notes are on the crystal's structure and ground state.", "In our tests on oxides of divalent Mn or Ni, the gap in r²SCAN with a U was mostly too narrow, by up to 1.8 eV.", "r²SCAN+U can choose the wrong magnetic order, or give one to a crystal that really has none."], "caution": "Some of these results are doubtful; see the notes after them.", "structure": {"cell": {"a": 5.216, "c": 14.177}, "sites": [["Ni", "3a", 0, 0, 0], ["Ni", "3a", 0, 0, 0.4973], ["Hf", "3a", 0, 0, 0.2036], ["Sn", "3a", 0, 0, 0.7012], ["O", "9b", 0.032, 0.6687, 0.2679], ["O", "9b", 0.0318, 0.3608, 0.7666]], "relaxed_in": "r²SCAN+U (U = 2.4 eV on Ni)", "starting_structure": "a calculated one from the Alexandria database"}, "values": {"electron_mass_mₑ": 0.41, "electron_masses_by_direction_mₑ": {"in the ab plane": 0.4, "along c": 0.44}, "electron_density_of_states_mass_mₑ": 0.35, "effective_density_of_conduction_states_at_300_K_per_cm3": 5.1e+18, "conduction_bottom_at": "Γ", "distance_to_the_next_conduction_band_of_its_spin_eV": 0.59, "distance_to_the_conduction_bottom_of_the_other_spin_eV": 0.01, "hole_mass_mₑ": 4.7, "hole_masses_by_direction_mₑ": {"in the ab plane": 5.8, "along c": 3.4}, "hole_density_of_states_mass_mₑ": 12, "effective_density_of_valence_states_at_300_K_per_cm3": 1e+21, "valence_top_at": "near k = (0.38, 0.17, 0.62)", "distance_to_the_next_valence_band_of_its_spin_eV": 0.0, "distance_to_the_valence_top_of_the_other_spin_eV": 0.1}, "ground_state": {"method": "r²SCAN+U", "program": "dft", "energy_above_hull_meV_per_atom": 44, "magnetic_order": "ferrimagnetic"}, "notes_on_the_results": {"notes": ["The remaining notes are on the crystal's structure and ground state.", "Its opposed Ni moments are equal, as in an antiferromagnet, and it counts as ferrimagnetic only because no symmetry relates their sites."], "on_the_method": {"known_error": "We have no test on magnets or on bands as narrow as its holes', whose masses depend strongly on the functional and the U, and whose real carriers often hop as small polarons."}}, "run_times": {"this_property": ["r²SCAN+U single point with band energies, 5 runs (10 atoms, 7×7×7 k-mesh, spin-polarised): from 15 s (bands at 78 k-points) to 35 s (bands at 320 k-points) on 16 vCPUs (AMD EPYC), summing to 2.2 min.", "r²SCAN+U single point with band energies (10 atoms, 7×7×7 k-mesh, bands at 1 k-point, spin-polarised): 35 s on 4 vCPUs (AMD EPYC).", "BoltzTraP2, band interpolation and Boltzmann transport (10 atoms, 6 bands, 611 irreducible k-points): 13 s on 4 vCPUs (AMD EPYC).", "Together these used 39 vCPU-minutes."]}}